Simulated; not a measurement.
{"formula": "LiScPdGe", "space_group": "F-43m", "property": "effective masses", "method": {"name": "r²SCAN without spin–orbit coupling or phonons, as the bare bands' conductivity masses, averaged over each edge's carriers at 300 K", "program": "The DFT code and BoltzTraP2 26.3.1", "known_error": "In our tests against HSE06 with spin–orbit coupling, r²SCAN's mean masses were 8% off for the electrons of 12 semiconductors and 13% off for the holes of nine, which were mostly too light."}, "notes": ["The distance to the next band is the least at one k-point, among the states within 0.1 eV of the edge.", "Coordinates of k are in the reciprocal axes of the conventional cell.", "The remaining notes are on the crystal's structure and ground state.", "In an intermetallic compound, boride, carbide or silicide of a transition metal, the gap in r²SCAN can be too wide as well as too narrow."], "values": {"electron_mass_mₑ": 0.7, "electron_density_of_states_mass_mₑ": 3.1, "effective_density_of_conduction_states_at_300_K_per_cm3": 1.4e+20, "conduction_bottom_at": "near k = (0.44, 0, 0)", "distance_to_the_next_conduction_band_eV": 1.01, "hole_mass_mₑ": 0.35, "hole_density_of_states_mass_mₑ": 2.0, "effective_density_of_valence_states_at_300_K_per_cm3": 7e+19, "valence_top_at": "near k = (0.22, 0.22, 0)", "distance_to_the_next_valence_band_eV": 0.22}, "structure": {"cell": {"a": 6.253}, "sites": [["Li", "4a", 0, 0, 0], ["Sc", "4c", 0.25, 0.25, 0.25], ["Pd", "4b", 0.5, 0.5, 0.5], ["Ge", "4d", 0.75, 0.75, 0.75]], "relaxed_in": "r²SCAN", "starting_structure": "a calculated one from the Open Quantum Materials Database"}, "ground_state": {"method": "r²SCAN", "program": "dft", "energy_above_hull_meV_per_atom": 0, "magnetic_order": "none"}, "run_times": {"this_property": ["r²SCAN single point with band energies, 7 runs (4 atoms, 7×7×7 k-mesh): from 3 s (bands at 2 k-points) to 8 s (bands at 320 k-points) on 4 vCPUs (AMD EPYC), summing to 40 s.", "BoltzTraP2, band interpolation and Boltzmann transport (4 atoms, 4 bands, 674 irreducible k-points): 38 s on 4 vCPUs (Intel Xeon).", "Together these used 5.2 vCPU-minutes."]}}